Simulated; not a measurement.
{"formula": "NaPmMgBr6", "space_group": "P-31c", "property": "refractive index and optical absorption", "method": {"name": "r²SCAN+rVV10 by independent particles, moved to HSE06's gap, without excitons, local fields, phonons or spin–orbit coupling", "program": "our DFT code", "known_error": "We have no test with 4f electrons held in the core, and in our tests on 54 other crystals with direct gaps over 1.2 eV, it missed the refractive index measured below the gap by 3% on average."}, "notes": ["The 4f electrons of Pm are held in the core, so every transition from or to them is missing, and the real crystal can absorb light below these onsets.", "The onsets rest on HSE06's gap, which is too narrow in such halides, and leave out excitons, which lower a real edge and so take back part of that error. In our tests on five, that gap lay from 1.5 eV under the measured edge of absorption to 0.3 above it.", "The remaining notes are on the crystal's structure and ground state.", "Pm is calculated as trivalent, with its 4f electrons held in the core, so their moment and levels are left out. Its PAW file is pslibrary's, regenerated with an added f projector that was set by agreement with VASP.", "The gap in r²SCAN+rVV10 is usually too narrow, but the 4f levels that are left out, above all Pr's and Tb's, can really lie inside a wide gap, and make the real one narrower still."], "values": {"refractive_index_at_long_wavelengths": 1.83, "electronic_permittivity": 3.34, "refractive_index_at_589_nm": 1.87, "refractive_index_at_589_nm_by_polarisation": {"across c": 1.88, "along c": 1.84}, "birefringence_at_long_wavelengths": 0.029, "birefringence_at_589_nm": 0.033, "abbe_number": 30, "onset_of_direct_absorption_at_1_per_μm_eV": 5.26, "onset_above_band_gap_eV": 0.16, "onset_of_direct_absorption_at_10_per_μm_eV": 5.46, "direct_absorption_at_589_nm_per_μm": 0, "efficiency_of_an_ideal_solar_cell_0.5_μm_thick_by_direct_absorption_percent": 0.0}, "structure": {"cell": {"a": 7.035, "c": 12.82}, "sites": [["Na", "2b", 0, 0, 0], ["Pm", "2c", "1/3", "2/3", 0.25], ["Mg", "2d", "2/3", "1/3", 0.25], ["Br", "12i", 0.021, 0.361, 0.6278]], "relaxed_in": "r²SCAN+rVV10", "starting_structure": "a calculated one from the Alexandria database"}, "ground_state": {"method": "r²SCAN+rVV10", "program": "our DFT code", "energy_above_hull_meV_per_atom": 38, "magnetic_order_without_4f_moments": "none"}, "notes_on_the_results": {"notes": ["Every transition is moved up by 0.73 eV, which makes the least direct gap 5.13 eV, as in HSE06. The band gap in HSE06 is 5.10 eV, and without phonons nothing is absorbed between the two.", "The transition across r²SCAN+rVV10's least direct gap, at Γ, is forbidden or nearly so: its Kane energy 2|p|²/m is under 0.01 eV. The first transition at that point whose mean Kane energy is 1 eV or more lies 0.33 eV higher.", "Up to 12 eV, the mean ε₂, smoothed by 0.1 eV, has peaks of 3.4 at 6.1 eV, 6.1 at 8.1 eV and 4.5 at 10.1 eV."]}, "run_times": {"this_property": ["Our DFT code, HSE06 single point with band energies (18 atoms, 12 k-points, bands at 4 k-points): 1.7 min on 16 vCPUs (AMD EPYC).", "Our DFT code, r²SCAN+rVV10 single point with independent-particle optics (18 atoms, 48 k-points, 178 bands, k·p interpolation between the k-points): 46 s on 4 vCPUs (AMD EPYC).", "Our DFT code, r²SCAN+rVV10 single point with independent-particle optics (18 atoms, 48 k-points, 1 k-point for the optics, 56 empty bands): 22 s on 4 vCPUs (AMD EPYC).", "Together these used 32 vCPU-minutes."]}}